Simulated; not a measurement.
{"formula": "NaV4O8", "space_group": "Cm", "property": "effective masses", "method": {"name": "r²SCAN+U without spin–orbit coupling or phonons, as the bare bands' conductivity masses, averaged over each edge's carriers at 300 K", "program": "The DFT code and BoltzTraP2 26.3.1"}, "notes": ["A carrier's mass is the harmonic mean over directions.", "The distance to the next band is the least at one k-point, among the states within 0.1 eV of the edge.", "A density-of-states mass is that of one band with both spins which would hold as many carriers.", "The moments are held in their order, which a real crystal may have lost at 300 K. Another order, even of nearly the same energy, can halve or double a heavy mass.", "Values are capped at 50 mₑ. A heavier mass is only rough, and the interpolation's noise can make it far too light.", "These masses can depend strongly on the U, and with the same U two codes differed by a quarter in one of our tests. Real carriers in such a crystal may hop as small polarons, which are left out.", "Coordinates of k are in the reciprocal axes of the conventional cell.", "The remaining notes are on the crystal's structure and ground state.", "In our tests on oxides, the gap in r²SCAN with a U missed measured ones by 0.5 eV on average, and was about as often too wide as too narrow.", "r²SCAN+U can choose the wrong magnetic order, or give one to a crystal that really has none."], "caution": "Some of these results are doubtful; see the notes after them.", "structure": {"cell": {"a": 13.757, "b": 3.017, "c": 9.592, "beta": 133.4}, "sites": [["Na", "2a", 0, 0, 0], ["V", "2a", 0.0811, 0, 0.7455], ["V", "2a", 0.2693, 0, 0.4279], ["V", "2a", 0.5841, 0, 0.4281], ["V", "2a", 0.773, 0, 0.1032], ["O", "2a", 0.2161, 0, 0.5591], ["O", "2a", 0.2645, 0, 0.2294], ["O", "2a", 0.2709, 0, 0.9701], ["O", "2a", 0.58, 0, 0.6135], ["O", "2a", 0.5864, 0, 0.8984], ["O", "2a", 0.6276, 0, 0.278], ["O", "2a", 0.8863, 0, 0.5631], ["O", "2a", 0.9597, 0, 0.2854]], "relaxed_in": "r²SCAN+U (U = 1 eV on V)", "starting_structure": "a calculated one from the Alexandria database"}, "values": {"electron_mass_mₑ": 7.3, "electron_masses_by_direction_mₑ": {"along b": 3.9, "at 14° from the normal to the ab plane": 8.9, "at 14° from a": 24}, "electron_density_of_states_mass_mₑ": 9.1, "effective_density_of_conduction_states_at_300_K_per_cm3": 6.9e+20, "conduction_bottom_at": "zone-boundary point k = (0, 0, 0.5)", "distance_to_the_next_conduction_band_of_its_spin_eV": 0.07, "distance_to_the_conduction_bottom_of_the_other_spin_eV": 0.83, "hole_mass_mₑ": 8.7, "hole_masses_by_direction_mₑ": {"along b": 4.2, "at 10° from a": 11, "at 10° from the normal to the ab plane": "over 50"}, "hole_density_of_states_mass_mₑ": 9.2, "effective_density_of_valence_states_at_300_K_per_cm3": 7e+20, "valence_top_at": "near k = (0.09, 0.31, −0.27)", "distance_to_the_next_valence_band_of_its_spin_eV": 0.04, "distance_to_the_valence_top_of_the_other_spin_eV": 2.0}, "ground_state": {"method": "r²SCAN+U", "program": "dft", "energy_above_hull_meV_per_atom": 47, "magnetic_order": "ferromagnetic"}, "notes_on_the_results": {"notes": ["Holes, whose edge lies at a point near k = (0.09, 0.31, −0.27): 4.22 mₑ along b, 11.2 at 10° from a and 56 at 10° from the normal to the ab plane, with a harmonic mean of 8.72. Their density-of-states mass, that of one band with both spins which would hold as many carriers as all their valleys do, is 9.21 mₑ. At the edge's own wavevector, the next band of its spin lies 0.25 eV lower. Among the states within 0.1 eV of the edge, that vertical distance falls to about 0.04 eV. The other spin's edge lies about 2.00 eV lower.", "HSE06 puts the conduction bottom near k = (0, 0.44, 0.5), so the electrons' masses may differ from these.", "HSE06 puts the valence top near k = (0, 0.4, 0), so the holes' masses may differ from these.", "The gap of these bands, 0.45 eV, is well under HSE06's, 1.46, but HSE06 can overstate the gaps of such compounds, so either may be the nearer.", "The real crystal may be a metal, without these band edges.", "The remaining notes are on the crystal's structure and ground state.", "Learned potentials relaxed some other structures of this formula and put them higher, and DFT didn't calculate them, so one may still be lower."], "on_the_method": {"known_error": "We have no test on magnets or on bands as narrow as its electrons' and holes', whose masses depend strongly on the functional and the U, and whose real carriers often hop as small polarons."}}, "run_times": {"this_property": ["r²SCAN+U single point with band energies, 5 runs (13 atoms, 320 k-points, spin-polarised): from 18 s (bands at 2 k-points) to 79 s (bands at 320 k-points) on 16 vCPUs, summing to 4.1 min.", "BoltzTraP2, band interpolation and Boltzmann transport (13 atoms, 6 bands, 352 irreducible k-points): 7 s on 4 vCPUs (Intel Xeon).", "Together these used 66 vCPU-minutes."]}}